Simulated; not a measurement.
{"formula": "TaNbRhPt", "space_group": "Pmmm", "property": "electric field gradients and quadrupole couplings", "method": {"name": "r²SCAN", "program": "dft", "known_error": "These runs use's own PAW data, which differ from the ground state's."}, "notes": ["The gradients are for atoms at rest. Vzz is the tensor's principal value of largest size. A coupling is the size of eQVzz/h, for the isotope's tabulated quadrupole moment Q (Stone, IAEA, INDC(NDS)-0833, 2021).", "Spin–orbit coupling is left out, which can move the gradients at and beside Ta and Pt. In our tests it moved some heavy elements' by next to nothing, and Bi's in Bi₂Se₃ by over half.", "We haven't compared a gradient at Pt with measurement, so the known error doesn't cover it."], "caution": "Some of these results are doubtful; see the notes after them.", "values": {"sites": {"Ta": {"Vzz_1e21_V_per_m2": 2.34, "asymmetry": 0.08, "isotope": "181Ta", "quadrupole_coupling_size_MHz": 179, "highest_NQR_line_MHz": 38.4}, "Nb": {"Vzz_1e21_V_per_m2": -0.83, "asymmetry": 0.37, "isotope": "93Nb", "quadrupole_coupling_size_MHz": 6.44, "highest_NQR_line_MHz": 1.06}, "Rh": {"Vzz_1e21_V_per_m2": -1.37, "asymmetry": 0.14}, "Pt": {"Vzz_1e21_V_per_m2": -6.23, "asymmetry": 0.08, "Vzz_axis": "along c"}}}, "structure": {"cell": {"a": 3.981, "b": 3.998, "c": 3.987}, "sites": [["Ta", "1a", 0, 0, 0], ["Nb", "1f", 0.5, 0.5, 0], ["Rh", "1g", 0, 0.5, 0.5], ["Pt", "1d", 0.5, 0, 0.5]], "relaxed_in": "r²SCAN", "starting_structure": "a calculated one from the Alexandria database"}, "ground_state": {"method": "r²SCAN", "program": "dft", "energy_above_hull_meV_per_atom": 2, "magnetic_order": "none"}, "notes_on_the_results": {"notes": ["By Löwdin's projections in the DFT code, Pt's d orbitals hold 8.79 electrons, and dxy + dx²−y² − (dxz + dyz)/2 − dz² is +0.04, with z along the axis of Vzz. These counts move charge from anions to cations, so they compare only between sites with like neighbours, and to about 0.03 electron. A positive imbalance makes Vzz more positive, but uneven p orbitals, which aren't counted, often outweigh it.", "The gradient at Pt is what is left of large parts that cancel.", "At Ta, Nb and Rh, a coarser mesh of k-points may change the gradient by up to a quarter, or by 0.04 × 10²¹ V/m² where it is small."]}, "run_times": {"this_property": ["r²SCAN single point with electric field gradients (4 atoms, 15,200 k-points): 4.8 min on 4 vCPUs (Intel Xeon).", "r²SCAN single point with electric field gradients on a coarser k-mesh as a check (4 atoms, 6,300 k-points): 2.5 min on 4 vCPUs (Intel Xeon).", "r²SCAN single point (4 atoms, 3,168 k-points): 41 s on 4 vCPUs (AMD EPYC).", "Together these used 32 vCPU-minutes."]}}